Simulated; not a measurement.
{"material": "amorphous Si₆₇H₂₀N₇C₆ at 2.205 g/cm³", "nominal_atomic_percent": {"C": 6.0, "H": 20.0, "N": 7.0, "Si": 67.0}, "how_its_cells_were_made": "Learned potentials (NEPs) cooled 6 melts of about 117 atoms (starting temperature 2400 to 2600 K) at 5.2 to 21 K/ps, at the stated density. Of several coolings of each, the amorphous one of lowest energy was annealed by the learned potential PET-MAD. The amorphous ones were 6 from NEP89. VASP, in r²SCAN+rVV10 without spin, then relaxed each glass's atoms at 0 K. Springs hindered gas molecules from forming while it was hot. The density is an input. So fast a quench leaves far more dangling bonds than a real film has, and the composition may really crystallise or unmix.", "caution": "Some of these results are doubtful; see the notes after them.", "remarks": ["Some of these results are doubtful; see the notes after them."], "cell": "Number 1 of 6. One cell's values scatter about the glass's.", "atoms_in_the_cell": {"C": 7, "H": 24, "N": 8, "Si": 79}, "structure": {"method": "A learned potential's quench, last relaxed in r²SCAN+rVV10 by our DFT code.", "cubic_cell_side_angstrom": 12.247, "positions_angstrom": {"C": [[4.08, 6.27, 7.82], [4.18, 0.68, 6.27], [6.28, 9.58, 5.6], [10.14, 4.29, 9.04], [9.31, 9.94, 6.43], [1.63, 10.79, 6.79], [4.33, 3.52, 6.6]], "H": [[2.82, 9.86, 4.18], [4.49, 11.99, 6.74], [11.09, 10.65, 8.46], [4.67, 6.93, 8.46], [8.99, 9.09, 5.83], [2.39, 10.7, 6.02], [0.66, 10.91, 6.31], [0.89, 4.9, 2.04], [11.54, 7.22, 4.33], [5.29, 9.48, 5.16], [6.4, 10.58, 6.01], [8.77, 10.82, 6.08], [3.57, 6.9, 7.08], [4.16, 9.71, 7.12], [1.59, 9.83, 7.31], [10.38, 10.08, 6.24], [7.37, 11.53, 3.72], [7.03, 9.41, 4.83], [10.49, 10.91, 3.99], [3.27, 8.29, 5.25], [6.39, 8.84, 6.39], [9.36, 9.43, 2.76], [6.01, 9.66, 3.13], [0.07, 9.73, 2.92]], "N": [[10.6, 1.36, 9.74], [0.66, 0.82, 8.44], [5.41, 6.52, 2.16], [11.54, 9.02, 10.97], [2.88, 1.15, 6.91], [0.06, 11.7, 10.9], [10.26, 10.82, 9.05], [0.91, 2.23, 10.84]], "Si": [[5.2, 6.2, 3.86], [9.04, 9.52, 8.24], [7.6, 0.61, 11.75], [10.77, 6.14, 0.06], [4.11, 1.72, 9.8], [3.02, 3.65, 5.2], [11.8, 5.75, 4.15], [9.78, 5.89, 10.07], [6.2, 1.99, 8.89], [0.51, 8.0, 10.04], [3.92, 11.13, 1.27], [1.5, 2.0, 2.47], [10.94, 10.65, 10.78], [8.72, 4.22, 7.79], [2.43, 0.66, 0.85], [6.57, 4.7, 11.59], [10.68, 4.97, 2.2], [2.86, 5.2, 8.8], [10.88, 0.09, 4.11], [5.7, 9.67, 1.68], [2.79, 11.12, 3.39], [8.19, 2.89, 11.59], [3.39, 4.08, 0.43], [6.84, 9.98, 9.09], [11.79, 2.93, 1.57], [5.27, 5.07, 7.06], [1.67, 1.81, 5.7], [0.99, 0.32, 3.99], [11.54, 4.18, 7.74], [4.29, 5.08, 10.83], [0.65, 9.33, 1.6], [2.97, 8.58, 10.08], [8.41, 2.53, 1.63], [10.09, 7.45, 8.36], [2.57, 2.23, 11.47], [10.27, 1.12, 1.95], [9.52, 11.65, 0.3], [2.03, 12.16, 7.95], [10.32, 0.93, 6.37], [5.49, 2.05, 6.62], [1.64, 5.53, 5.31], [0.64, 5.78, 11.35], [10.16, 2.98, 10.34], [4.47, 9.83, 8.57], [12.14, 3.48, 11.53], [0.06, 0.96, 10.04], [6.89, 6.11, 1.28], [12.2, 1.96, 7.26], [3.59, 11.72, 9.62], [8.91, 6.28, 6.67], [11.16, 8.4, 0.36], [7.39, 0.05, 9.5], [9.1, 2.82, 5.93], [6.82, 6.08, 5.6], [6.65, 4.33, 4.09], [3.22, 2.88, 7.98], [9.64, 0.31, 8.69], [6.37, 1.35, 1.4], [5.2, 3.36, 1.77], [6.69, 8.22, 10.67], [7.42, 8.43, 0.6], [0.03, 7.98, 7.78], [9.32, 9.53, 1.27], [3.04, 10.41, 11.46], [3.63, 2.54, 3.28], [3.04, 7.12, 4.35], [10.4, 4.75, 5.7], [1.09, 11.2, 0.02], [0.91, 5.83, 7.62], [7.51, 6.12, 10.0], [1.82, 5.64, 1.13], [6.46, 0.45, 3.56], [8.35, 4.69, 2.53], [4.55, 7.36, 11.25], [2.3, 7.68, 2.17], [4.25, 0.46, 4.34], [7.08, 2.23, 4.94], [4.44, 7.76, 1.32], [6.68, 4.31, 8.75]]}}, "density": {"method": "It's an input.", "g_per_cm3": 2.2}, "pressure": {"method": "The static pressure at that density, in r²SCAN+rVV10 by our DFT code.", "known_error": "It was within 1.5 GPa of VASP's in 19 films. It depends on the quench, and isn't a prediction of a deposited film's stress.", "gpa": 1.1}, "thermal_conductivity": {"method": "Calculated by the harmonic theory of Allen and Feldman, in r²SCAN+rVV10 without spin, by our plane-wave PAW DFT code. That relaxed the cell's atoms again at its volume, to 0.003 eV/Å, and found its force constants by perturbation theory, at 500 eV and the k-point (¼, ¼, ¼). They were interpolated to 4×4×4 wavevectors. The long-ranged forces of the Born charges are left out in this cell, where the filled and empty levels at that k-point, which may be a defect's, lie within 0.5 eV, and the levels there are smeared by 0.05 eV. A mode's diffusivity sums its couplings to the others by the heat flux, and we gave that sum's delta function a Gaussian's standard deviation of 1.1 meV, which is four spacings of the lower half of the modes. The modes have Bose–Einstein statistics, and the structure is frozen at every temperature. Anharmonicity, the long free paths of sound waves, any electrons' heat and a film's interfaces are left out.", "known_error": "It failed its check, and can read far too low. For 17 films of silicon nitride, silicon and carbon at room temperature, it gave a median 0.7 of the measured value, and 0.4 to 1.0 for eight in ten. It told them apart no better than one constant does. Hydrogenated silicon came out at a third of the measured value, and a bulk diamond-like carbon at under a tenth. Three carbon films read 0.8 to 1.5 at room temperature, and 0.4 to 0.9 at 100 K.", "at_300_k_w_per_m_k": 0.581, "along_x_y_and_z_at_300_k_w_per_m_k": [0.635, 0.558, 0.549], "by_temperature_w_per_m_k": {"100 K": 0.343, "150 K": 0.453, "200 K": 0.517, "250 K": 0.556, "300 K": 0.581, "400 K": 0.608, "500 K": 0.622, "600 K": 0.63}}, "notes_on_the_results": {"caution": ["Some or all of this glass's cells have partly unmixed, into domains about as wide as a cell. So the values can depend on the cell's size, and needn't be a uniform glass's."], "remarks": ["The cells together hold free molecules, which a real film might lose: 2 C2H6, 4 CH4."]}, "run_times": ["r²SCAN+rVV10 relaxation, perturbation theory and Allen–Feldman sums in our DFT code (118 atoms): 1,822 s on 16 vCPUs (AMD EPYC)."]}